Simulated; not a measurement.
{"formula": "Sr3Ca5Mn5Ti3O24", "space_group": "P1", "property": "magnetic ground state among collinear orders", "method": {"name": "r²SCAN+U (U = 1.7 eV on Mn and 1.4 eV on Ti)", "program": "dft", "known_error": "On oxides and halides with a U in our tests, it told rightly whether a magnet has a net moment or is an antiferromagnet in 158 of 184, missed measured ordered moments by 0.3 μB on average, and gave an order to 10 of 11 that really have none. Its competing phases and elements may have used any of our builds. Put on one zero, their energies agreed within 0.13 meV per atom in nine of ten, but about one magnetic run in fifty ended in another state."}, "notes": ["The moments are spins alone, and a site's is that within a sphere whose radius is about 0.4 of its atom's shortest bond.", "A label such as Mn1 counts that element's sites, in the structure's order.", "In our tests on oxides, the gap in r²SCAN with a U missed measured ones by 0.5 eV on average, and was about as often too wide as too narrow."], "caution": "Some of these results are doubtful; see the notes after them.", "values": {"magnetic_order": "ferrimagnetic", "kind_of_order_is_decided_in_this_method": true, "net_moment_μB_per_formula_unit": 3.0, "magnetisation_T": 0.08, "site_moments_μB": {"Mn1": 2.54, "Mn2": -2.53, "Mn3": -2.54, "Mn4": 2.51, "Mn5": 2.54}, "list_of_orders": [{"order": "the ground state's order (spins opposed in all of the Mn1–Mn3 pairs at 3.73 Å, all of the Mn2–Mn4 pairs at 3.73 Å, all of the Mn2–Mn5 pairs at 3.76 Å, all of the Mn1–Mn2 pairs at 3.80 Å and all of the Mn2–Mn5 pairs at 3.83 Å)", "energy_meV_per_magnetic_atom": -16.8}, {"order": "spins opposed in none of the Mn1–Mn3 pairs at 3.73 Å, none of the Mn2–Mn4 pairs at 3.73 Å, all of the Mn2–Mn5 pairs at 3.76 Å, all of the Mn1–Mn2 pairs at 3.80 Å and all of the Mn2–Mn5 pairs at 3.83 Å", "energy_meV_per_magnetic_atom": -16.8}, {"order": "spins opposed in all of the Mn1–Mn3 pairs at 3.73 Å, all of the Mn2–Mn4 pairs at 3.73 Å, none of the Mn2–Mn5 pairs at 3.76 Å, all of the Mn1–Mn2 pairs at 3.80 Å and all of the Mn2–Mn5 pairs at 3.83 Å", "energy_meV_per_magnetic_atom": -16.5}, {"order": "parallel spins", "energy_meV_per_magnetic_atom": 0}]}, "structure": {"cell": {"a": 7.589, "b": 7.586, "c": 7.584, "alpha": 90.02, "beta": 90, "gamma": 89.99}, "sites": [["Sr", "1a", 0, 0, 0], ["Sr", "1a", -0.0014, 1.0008, 0.5011], ["Sr", "1a", 0.4885, -0.0015, 0.9969], ["Ca", "1a", 0.0249, 0.4976, 0.4851], ["Ca", "1a", 0.0191, 0.4966, 0.9766], ["Ca", "1a", 0.5117, 0.4951, 0.9772], ["Ca", "1a", 0.4895, -0.0004, 0.5092], ["Ca", "1a", 0.5103, 0.4964, 0.4805], ["Mn", "1a", 0.2545, 0.2524, 0.2428], ["Mn", "1a", 0.2548, 0.2518, 0.742], ["Mn", "1a", 0.2547, 0.7437, 0.2428], ["Mn", "1a", 0.2547, 0.7442, 0.7423], ["Mn", "1a", 0.751, 0.2506, 0.7404], ["Ti", "1a", 0.7529, 0.2519, 0.2439], ["Ti", "1a", 0.7513, 0.7444, 0.7398], ["Ti", "1a", 0.7533, 0.7443, 0.2437], ["O", "1a", 0.2273, 0.2323, -0.0074], ["O", "1a", 0.2119, 0.498, 0.2239], ["O", "1a", 0.2726, 0.4978, 0.7731], ["O", "1a", 0.2223, 0.7642, -0.0072], ["O", "1a", 0.2835, 0.2778, 0.4938], ["O", "1a", 0.2431, 0.9987, 0.7202], ["O", "1a", 0.2883, 0.7189, 0.4935], ["O", "1a", 0.2867, 0.9986, 0.2687], ["O", "1a", 0.498, 0.2863, 0.2169], ["O", "1a", 0.4977, 0.7095, 0.2121], ["O", "1a", 0.4981, 0.7593, 0.7716], ["O", "1a", 0.502, 0.2343, 0.7697], ["O", "1a", 0.7686, 0.0022, 0.7733], ["O", "1a", 0.7209, 0.2106, 0.4973], ["O", "1a", 0.7172, 0.7846, 0.4933], ["O", "1a", 0.7337, 0.999, 0.2118], ["O", "1a", 0.776, 0.291, 0.9887], ["O", "1a", 0.7282, 0.4938, 0.7039], ["O", "1a", 0.7768, 0.4977, 0.2941], ["O", "1a", 0.7795, 0.7064, -0.0074], ["O", "1a", 1.0043, 0.276, 0.714], ["O", "1a", 1.0082, 0.2278, 0.2662], ["O", "1a", 1.0082, 0.7692, 0.2709], ["O", "1a", 1.008, 0.7236, 0.7124]], "relaxed_in": "r²SCAN+U (U = 1.7 eV on Mn and 1.4 eV on Ti)", "starting_structure": "a calculated one from the Materials Project"}, "ground_state": {"method": "r²SCAN+U", "program": "dft", "energy_above_hull_meV_per_atom": 25}, "notes_on_the_results": {"notes": ["By their coarse meshes of k-points, the list's energies can be several meV off.", "The crystal's relaxation moved far from the starting structure.", "Spins are opposed in all of the Mn1–Mn3 pairs at 3.73 Å and in all of the Mn2–Mn4 pairs at 3.74 Å. The pairs that O bridges at over 140° are Mn–O–Mn at 3.73 to 3.86 Å (158 to 169°), all opposed.", "This is the lowest state found from 45 collinear starts. The list's distances and energies, per Mn, are from rougher runs with fewer k-points, on the structure relaxed from parallel spins. With the two compared states relaxed and with the full k-points, this state lies 20 meV per Mn below parallel spins. In rougher runs, whose k-points may differ, another magnetic order lies only 2.6 meV per Mn above the one that is given, and has a gap in r²SCAN+U that is about 0.3 eV narrower. The list leaves out further states, from −16.3 up."]}}